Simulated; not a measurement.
{"film": "amorphous In–Ga–Zn oxide (In:Ga:Zn = 3:1:1)", "defect": "one H in an oxygen vacancy", "method": "Plane-wave PAW DFT in VASP 6.6.1, with the potentials In_d, Ga_d_GW, Zn, O and H, at 450 eV, in a periodic amorphous cell of about 72 metal atoms, made self-consistent at the one k-point (¼, ¼, ¼). Each run begins with a rough one in PBEsol, which in a charged cell gives a BRMIX warning, as it starts from neutral atoms. Every run is a single point at a structure that r²SCAN relaxed in our DFT code, in a cell that a learned potential had quenched. A defect's structure is a minimum from a search about one site. It needn't be the lowest there, nor its charge the stable one. The cell has one defect for about 100 O, and a uniform background cancels any charge. Its O are matched to the perfect film's by the least movement, which also names any vacant site, and a distance from the defect is from the nearest of that site and its H. r²SCAN and LAK are meta-GGAs, and HSE06 is a screened hybrid. A shift is a core electron's binding energy, as XPS sees it, less its element's mean in the perfect cell. An initial-state shift has no hole, and is that of the depth of r²SCAN's 1s level, for the metals too. A shift with the hole comes from the cost in total energy of taking an electron from one atom's O 1s, In 3d, Ga 2p or Zn 2p shell and out of the cell, while the valence electrons relax, without spin, and the atoms and the other core electrons are held. That cost less the 1s level's depth is set against its mean over eight O, or two atoms of that metal, drawn at random from the perfect cell, and the difference is added to the initial-state shift. A defect's cell is aligned with the perfect one on the levels of the half of the atoms that lie furthest from the defect. The atoms described are any hydroxyl's O, the nearest metal to any H on metal and, where electrons are trapped, the nearby metal or pair of metals whose spheres gain most s electrons in r²SCAN. Beside an H, those must also match the metals that hold the electrons in our DFT code. If that leaves no O or no metal, the most changed one is added, which is that within 4 Å whose 1s level the defect moves most, up or down. In, Ga and Zn count as bonded to O within 2.65, 2.35 and 2.5 Å, and to H within 2.45, 2.2 and 2.25, and H to O within 1.3.", "film's_making": "The film is modelled by 8 cubic, periodic and stoichiometric cells of 168 atoms, with no surface and no hydrogen of their own. A learned potential cooled each from a melt, at 10 K/ps from 1,900 to 700 K, at no pressure. r²SCAN relaxed the cells to zero pressure, though a cube keeps a shear stress of about 1 GPa, and aged them: it put a vacancy (neutral, and +2) or a proton at each O, or a hydride beside each metal atom, relaxed, undid that and relaxed again, and kept any form that was over 0.04 eV lower with no O–O or metal–metal bond. A wider search can still find lower ones. A sputtered or ALD film isn't made so, and its structure may differ.", "known_errors": "An initial-state shift can have the wrong sign beside a defect: in our first 450 or so defects, r²SCAN's hole added 0.4 to 1.0 eV at a hydroxyl, and took 0.3 to 1.0 eV from a metal with trapped electrons, 0.2 ± 0.1 from a hydride's metal and 0.1 ± 0.2 from an O beside a vacancy. Beside a charged defect that was alone, with no free carriers, the shifts would be roughly 0.2 eV higher for each positive charge and lower for each negative one, which can be 100% of them, and that isn't added. The few drawn atoms leave the zero of the shifts with a hole unsure by about 0.04 eV, or 8% of a shift of 0.5 eV. In five defects' cells, a cutoff of 600 eV or four k-points moved r²SCAN's shifts by at most 0.01 eV, or 2% of their mean size. Between gases, such shifts were within about 5% of those of PySCF with all electrons, though each metal had only two or three gases. No larger cell was tried, and no second code has repeated a film.", "lab_check": "Against hydroxyls' measured O 1s shifts in eight crystalline hydroxides and oxyhydroxides, r²SCAN's were 14% (0.16 eV) off on average, mostly too small, which passes our bar of 25%. LAK's and HSE06's were 12% off. In amorphous InGaZnO₄, ZnGa₂O₄ and ZnAl₂O₄, seven separations of O 1s from a metal's line, less the same in that metal's own oxide, were 92% (0.23 eV) off in r²SCAN, which misses that bar, though the sources themselves scatter by 0.1 to 0.3 eV. The shifts of metal–metal bonds in GaSe and InSe had the right sign and were 33% too small, but are too few for a test. No shift at a vacancy or a hydride was checked.", "series": "XPS shifts: single H atoms in oxygen vacancies in amorphous In–Ga–Zn oxide (In:Ga:Zn = 3:1:1)", "cell": {"name": "cell 6, site 84", "atoms_with_no_defect": "In42 Ga14 Zn14 O98", "side_Å": 13.04, "film's_density_g/cm³": 6.27}, "charge": "+1", "hydrogen_is": "H on metal", "metals_about_the_vacant_site_in_the_perfect_film": "In4", "atoms_within_4_Å_of_the_defect_or_described_below,_by_their_numbers_in_this_cell,_xyz_in_Å": "the vacant site: 0.28 -0.04 -0.28; H 167: 0.00 0.00 0.00; In 36: 0.16 -1.04 1.60; In 22: -1.38 1.25 -0.83; In 16: 2.09 1.47 -1.29; O 84: -0.97 0.04 -2.54; In 15: 0.17 -1.77 -2.25; O 134: -1.58 0.28 2.25; O 131: 2.53 1.31 0.62; O 165: 1.74 -0.07 -2.68; O 97: 0.29 2.41 -1.72; O 115: 1.60 -2.53 -0.97; O 101: -1.54 -2.24 1.36; O 98: -1.25 2.93 0.57; O 136: -3.21 0.29 -0.39; O 105: 2.16 -1.24 2.18; O 86: -1.76 -2.59 -1.64; In 18: -3.29 -0.81 1.51; In 29: 0.32 1.23 -3.78; O 78: 0.63 2.42 2.88; Ga 43: 0.07 3.86 -0.50; O 76: 0.20 -0.65 3.85; In 26: -1.52 2.39 2.70", "atoms": [{"line": "O 1s of atom 97", "is": "the most changed O within 4 Å", "neighbours_(and_how_many_O_each_metal_has)": "Ga at 1.91 Å (4 O), In at 2.08 Å (4 O), In at 2.22 Å (5 O), In at 2.38 Å (6 O)", "from_the_defect_Å": 2.84, "in_the_perfect_film": "Ga at 1.89 Å (4 O), In at 2.12 Å (5 O), In at 2.26 Å (6 O), In at 2.40 Å (6 O)", "moved_from_there_Å": 0.09, "initial-state_shift_in_r²SCAN_eV": 0.83, "of_which_the_change_from_the_perfect_film_eV": 0.39, "shift_with_the_hole_eV": {"r²SCAN": 0.83, "LAK": 0.86, "HSE06": 0.88}}, {"line": "In 3d of atom 36", "is": "the nearest metal to an H on metal", "neighbours": "O at 2.09, 2.10, 2.28 and 2.29 Å; H at 1.91 Å; nearest metal Ga at 3.19 Å", "from_the_defect_Å": 1.91, "in_the_perfect_film": "O at 2.10, 2.12, 2.14, 2.26 and 2.26 Å; nearest metal Ga at 3.19 Å", "moved_from_there_Å": 0.06, "initial-state_shift_in_r²SCAN_eV": 0.78, "of_which_the_change_from_the_perfect_film_eV": 0.33, "shift_with_the_hole_eV": {"r²SCAN": 0.52, "LAK": 0.54, "HSE06": 0.56}}], "other_atoms_within_4_Å": {"columns": "the atom (and its neighbours), its distance from the defect in Å, its initial-state shift in r²SCAN, and the change in that from the perfect film, in eV", "rows": ["In 22 (5 O and 1 H, was 6 O) 2.04 0.48 0.44", "In 16 (4 O, was 5 O) 2.57 0.60 0.27", "O 84 (In3Zn) 2.58 0.30 0.37", "In 15 (5 O, was 6 O) 2.62 0.29 0.35", "O 134 (In3Ga) 2.77 0.03 -0.03", "O 131 (In3, was In3Ga) 2.77 0.17 0.02", "O 165 (In3Ga) 2.81 0.87 0.24", "O 115 (InGaZn) 2.90 0.02 0.28", "O 101 (In2Ga) 3.05 0.07 0.03", "O 98 (In3Ga) 3.24 0.73 0.18", "O 136 (In4) 3.25 0.50 0.08", "O 105 (In4) 3.31 -0.23 -0.12", "O 86 (In3Ga) 3.54 0.25 0.00", "In 18 (6 O) 3.71 0.13 -0.01", "In 29 (6 O) 3.73 0.19 0.13", "O 78 (In3) 3.81 0.04 0.10", "Ga 43 (4 O) 3.90 0.62 0.26", "O 76 (In3Ga) 3.91 0.29 0.01", "In 26 (6 O) 3.91 -0.07 -0.05"]}, "initial-state_shifts_in_r²SCAN_of_the_cell's_97_O": {"mean_change_from_the_perfect_film_of_the_13_within_4_Å_eV": 0.12, "greatest_eV": {"here": 0.93, "at_the_same_sites_in_the_perfect_film": 0.77}, "number_over_+0.8_eV": {"here": 4, "at_the_same_sites_in_the_perfect_film": 0}}, "rough_addition_to_the_shifts_beside_the_defect_if_it_were_alone,_with_no_background_or_free_carriers,_as_a_point_charge_in_the_film's_calculated_static_permittivity_eV": 0.18, "mean_seconds_for_one_hole_on_16_vCPUs,_with_the_last_two_starting_from_r²SCAN's_orbitals": {"the start in PBEsol": 274, "r²SCAN": 440, "LAK": 589, "HSE06": 2988}, "run_times": ["r²SCAN ground state, with core levels and field gradients, in VASP, 2 runs (168 atoms): 846 to 889 s each on 16 vCPUs (AMD EPYC, Intel Xeon).", "single points with a core hole in r²SCAN, then LAK, then HSE06, in VASP, 2 runs (168 atoms): 3,925 to 4,662 s each on 16 vCPUs (AMD EPYC).", "LAK ground state, with core levels and field gradients, in VASP (168 atoms): 827 s on 16 vCPUs (AMD EPYC).", "HSE06 ground state, with core levels and field gradients, in VASP (168 atoms): 3,640 s on 16 vCPUs (Intel Xeon)."]}